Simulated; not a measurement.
{"material": "amorphous Hf₅₆Al₄₄ oxide", "nominal_atomic_percent": {"Al": 15.83, "Hf": 20.14, "O": 64.03}, "how_its_cells_were_made": "The learned potential PET-MAD-S 1.6 cooled 6 melts of about 101 atoms (starting temperature 4000 to 4400 K) at 89 to 97 K/ps, with its pressure corrected to DFT's, to 45% of their starting temperature, and then to 300 K in a few ps. VASP, in r²SCAN+rVV10 without spin, then relaxed each glass's atoms and volume at 0 K. Springs kept the hot anions from pairing. So fast a quench leaves more disorder than a real glass has, and the composition may really crystallise or unmix.", "cell": "Number 3 of 6. One cell's values scatter about the glass's.", "atoms_in_the_cell": {"Al": 16, "Hf": 21, "O": 66}, "structure": {"method": "A learned potential's quench, last relaxed in r²SCAN+rVV10 by our DFT code.", "cubic_cell_side_angstrom": 10.631, "positions_angstrom": {"Al": [[5.25, 2.9, 3.83], [1.0, 9.61, 9.89], [10.09, 2.37, 10.49], [6.91, 1.87, 6.36], [3.06, 4.93, 7.3], [0.1, 2.03, 3.1], [6.53, 9.5, 7.16], [3.6, 1.91, 6.32], [7.82, 2.45, 3.21], [1.7, 2.42, 8.51], [6.11, 4.86, 5.91], [10.02, 2.0, 5.9], [4.98, 1.3, 8.67], [8.93, 4.85, 4.76], [0.81, 9.29, 2.47], [9.7, 0.66, 8.08]], "Hf": [[7.77, 3.72, 8.71], [8.44, 10.2, 4.43], [5.43, 3.19, 0.37], [8.68, 7.26, 6.78], [5.34, 6.39, 8.76], [1.55, 7.31, 4.77], [5.58, 8.29, 4.49], [5.84, 0.09, 2.28], [4.08, 5.88, 3.03], [2.73, 5.03, 10.39], [7.06, 5.59, 1.76], [8.96, 10.57, 1.11], [1.14, 10.02, 6.37], [6.46, 9.13, 10.15], [1.29, 7.2, 7.95], [8.66, 6.89, 10.04], [1.2, 4.11, 4.97], [2.74, 1.32, 0.71], [2.91, 0.32, 3.81], [0.16, 5.67, 2.27], [3.35, 8.48, 0.47]], "O": [[0.94, 2.05, 4.8], [7.66, 8.44, 8.17], [1.38, 9.45, 4.38], [6.97, 3.66, 6.81], [3.88, 2.06, 4.48], [5.25, 4.7, 1.85], [2.75, 3.51, 6.25], [3.27, 3.36, 0.72], [2.07, 4.12, 8.65], [7.46, 5.8, 8.47], [1.45, 1.06, 2.43], [9.56, 3.65, 9.47], [4.01, 1.01, 2.23], [5.11, 4.55, 4.46], [9.92, 3.82, 5.83], [1.74, 5.8, 6.35], [9.23, 1.82, 4.22], [6.69, 6.91, 0.05], [0.37, 3.78, 3.03], [4.59, 1.36, 10.45], [0.8, 7.51, 2.79], [8.11, 4.3, 3.23], [2.18, 5.43, 3.69], [6.29, 2.51, 9.21], [5.25, 1.69, 6.91], [4.81, 4.84, 9.83], [3.23, 1.67, 8.19], [5.89, 10.35, 8.58], [9.06, 6.2, 1.29], [2.28, 8.42, 6.74], [7.77, 0.72, 2.74], [2.58, 9.36, 2.11], [3.66, 7.43, 4.32], [1.62, 7.95, 9.84], [7.27, 4.22, 0.25], [7.68, 5.79, 5.62], [3.09, 6.27, 8.59], [0.21, 9.74, 0.78], [9.8, 9.86, 2.96], [8.53, 1.85, 7.32], [0.96, 5.25, 0.56], [9.96, 6.78, 8.49], [4.72, 8.11, 9.5], [0.47, 1.7, 7.46], [8.5, 8.76, 0.03], [6.93, 9.25, 3.31], [10.35, 5.86, 4.43], [9.35, 0.87, 9.82], [1.15, 2.03, 10.17], [3.39, 6.55, 1.17], [9.85, 0.09, 6.05], [0.25, 9.85, 8.33], [5.62, 8.18, 6.47], [8.14, 8.44, 5.36], [6.99, 0.14, 0.52], [4.83, 5.39, 7.01], [5.97, 6.78, 3.12], [10.62, 7.84, 6.26], [4.67, 9.98, 3.98], [9.67, 1.96, 1.54], [6.11, 2.41, 2.27], [2.6, 10.26, 10.19], [7.08, 0.07, 5.99], [6.72, 2.35, 4.64], [2.77, 0.39, 5.92], [5.15, 9.18, 1.11]]}}, "density": {"method": "The volume that VASP's r²SCAN+rVV10 gave after the learned potential's quench.", "known_error": "It was 4% from the measured density (root mean square) in 45 oxide glasses and dense films.", "g_per_cm3": 7.24}, "thermal_conductivity": {"method": "Calculated by the harmonic theory of Allen and Feldman, in r²SCAN+rVV10 without spin, by our plane-wave PAW DFT code. That relaxed the cell's atoms again at its volume, to 0.003 eV/Å, and found its force constants by perturbation theory, at 500 eV and Γ. They were interpolated to 4×4×4 wavevectors, with the long-ranged forces of the Born charges. A mode's diffusivity sums its couplings to the others by the heat flux, and we gave that sum's delta function a Gaussian's standard deviation of 1.3 meV, which is four spacings of the lower half of the modes. The modes have Bose–Einstein statistics, and the structure is frozen at every temperature. Anharmonicity, the long free paths of sound waves, any electrons' heat and a film's interfaces are left out.", "known_error": "It usually reads low, and it failed its check on films. For about 55 bulk oxide glasses at room temperature, it gave a median 0.8 of the measured value, and 0.65 to 1.1 for eight in ten. About a quarter of those were measured as diffusivities, which we multiplied by our own heat capacities. For 19 oxide and nitride films the median was 0.8 too, but that range was 0.5 to 1.6, and it predicted the changes between one laboratory's films no better than assuming none. In–Zn and In–Ga–Zn oxides read 0.45 to 0.75, and no oxide of Hf or Zr could be checked. Other temperatures are nearly unchecked, and the cold values can be much lower still, as Si₃N₄'s was at 100 K.", "at_300_k_w_per_m_k": 0.847, "along_x_y_and_z_at_300_k_w_per_m_k": [0.841, 0.776, 0.924], "by_temperature_w_per_m_k": {"100 K": 0.36, "150 K": 0.527, "200 K": 0.664, "250 K": 0.769, "300 K": 0.847, "400 K": 0.948, "500 K": 1.01, "600 K": 1.04}}, "dielectric_response": {"method": "Perturbation theory in r²SCAN+rVV10 by our DFT code, on a shifted 2×2×2 mesh, with the ions' part from the harmonic modes at Γ. One soft mode can dominate that part in a cell.", "known_error": "These weren't themselves checked against measurements. In 356 oxide cells both constants were a median 2% above those of a method in VASP, whose static constant erred by about 25% against measured oxides. That one was 1.6 to 1.8 times too high for five of nine films with much La or Zr, and only 0.4 to 0.6 of the four highest measured constants, those of Nb₂O₅, SrTa₂O₆, LaLuO₃ and a bismuth borate.", "electronic_dielectric_constant": 3.78, "static_dielectric_constant": 15.0, "mean_born_charges_e": {"Al": 2.95, "Hf": 4.77, "O": -2.23}}, "run_times": ["r²SCAN+rVV10 relaxation, perturbation theory with a field and Allen–Feldman sums in our DFT code (103 atoms): 715 s on 16 vCPUs (AMD EPYC)."]}